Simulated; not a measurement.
{"material": "amorphous SiO₂/largely crystalline HfO₂ with an oxide layer of 75% B and 25% Lu", "family": "dipole layers between amorphous silica and largely crystalline hafnia", "design": {"dopant": "Lu", "codopant": "B", "share": 75}, "added_cations_1e14_per_cm2": {"B": 5.44, "Lu": 1.81}, "method": "Learned potentials made this structure. NEP89 quenched the two films, and PET-MAD relaxed them, and then, with every mass set to 25 u, melted the middle of the stack at 5000 K, held it at 3200 K for 4.5 ps, cooled it to 1400 K in 9 ps and then to 100 K, and relaxed it. r²SCAN at 500 eV (PAW, Γ point, dipole correction) then relaxed it for up to 12 steps, towards 0.12 eV/Å. Atoms tagged 0 stayed where the potentials put them, and those tagged 2 moved as one body. The undoped stacks' and crystalline oxides' values were calculated beforehand in the DFT code, with the same PAW files. A threshold shift is the vacuum step of a blank, which is the same stack with a layer of HfO₂, less this stack's.", "check_against_measurements": "This method missed its check: for six elements, differences between mean shifts were 0.32 V off, where 0.25 was allowed and predicting no change gives 0.44. That supports a large change's direction, and not its size. The other quantities are unchecked. No measured shift was compared for B. No measured shift was compared for Lu.", "limits": "There is no silicon channel, gate metal or fixed charge, and the layer was put at the interface by hand. The potentials have no explicit long-range electrostatics. PET-MAD's energies favour large dipoles more than r²SCAN's do, so it probably exaggerates differences between layers. The slab's free faces can set its gap. The melt's height is fixed by an assumed volume for each oxide, which the added thickness mostly repeats.", "note": "This is one small glass. Its step scatters from glass to glass by 0.6 to 1.2 V, depending on the layer, so only the mean of many is a prediction. A state's shares are as the DFT code divides it among the atoms, and another division would give other shares.", "zero_of_the_shifts": "The blank only adds HfO₂ to HfO₂, which should shift nothing, yet its vacuum step lies 0.26 ± 0.05 V from that of the stack with no layer, for an unknown cause. So the zero of these shifts is unsure by about that much, and those from the blank were mostly more negative than the measured ones. This layer's mean shift is negative from the blank and positive from the stack with no layer, so the calculation doesn't show which way it moves a threshold.", "threshold_shift_of_all_cells_V": {"mean": -0.133, "standard_error": 0.079, "cells": 128, "mean_from_the_stack_with_no_layer": 0.132}, "r2SCAN": {"vacuum_step_hafnia_less_silica_eV": -0.842, "slab_gap_eV": 4.553, "highest_filled_state_shares": {"O": 0.94, "Si": 0.0, "Hf": 0.04, "B": 0.0, "Lu": 0.02}, "lowest_empty_state_shares": {"O": 0.41, "Si": 0.01, "Hf": 0.57, "B": 0.01, "Lu": 0.0}, "threshold_shift_V": -0.818, "largest_force_left_eV_per_angstrom": 0.038, "dopants": {"B": {"effective_coordination_number": 2.78, "oxygen_bond_angstrom": 1.349, "share_of_its_oxygens_on_Si": 0.07, "share_of_its_oxygens_on_Hf": 0.67}, "Lu": {"effective_coordination_number": 4.97, "oxygen_bond_angstrom": 2.185, "share_of_its_oxygens_on_Si": 0.18, "share_of_its_oxygens_on_Hf": 0.55}}, "Si_O_Si_bridges": 47, "oxygens_on_one_Si": 2, "O_O_bonds": 0}, "structure_from_the_learned_potentials": {"cell_angstrom": [10.5, 10.5, 29.0], "elements": "O O O O O O Si O O O O Si O Si O O O O O O Si Si O O O Si O O Si Si O O Si O O O Si Si O O O Si O Si O Si O O O O O Si Si Si O O Si Si O Si O Si O Si O O O Si O O O Si O Hf Hf O O Hf O Hf Hf O O Hf O O Hf O O O O O Hf Hf Hf O O O O O O Hf O Hf O O O Hf O Hf O Hf Hf Hf O O Hf O O O O O O Hf O O O O O O O O Hf O O O Hf Hf O O Hf Hf O O O B O O O B B B O Lu O Lu O O O O B O B O", "tags": "01110010100100101010101110010100001011001011010001100111001001001101110112221122112222222111111122212222122211122111112121111222112112212122211111111111111111111111", "positions_angstrom": [[5.513, 0.102, 5.68], [9.676, 0.595, 9.965], [0.056, 6.314, 12.194], [6.32, 7.057, 10.398], [1.048, 9.253, 6.444], [4.401, 6.578, 8.568], [4.309, 3.556, 9.75], [0.268, 1.223, 5.639], [5.639, 1.007, 12.623], [9.171, 1.807, 7.625], [7.974, 6.078, 5.511], [4.44, 2.055, 12.302], [6.774, 4.021, 6.489], [9.333, 6.546, 8.253], [8.18, 0.268, 12.145], [2.059, 8.61, 8.757], [9.678, 8.784, 11.354], [5.366, 3.629, 8.571], [9.319, 6.652, 9.872], [2.837, 3.448, 9.131], [5.172, 7.657, 9.457], [8.251, 4.642, 6.29], [4.513, 4.861, 10.711], [8.032, 6.903, 12.267], [4.402, 3.611, 13.022], [6.03, 10.327, 8.694], [4.247, 4.987, 6.526], [6.383, 0.081, 10.246], [10.263, 1.562, 8.778], [2.586, 8.77, 10.26], [8.074, 7.434, 7.698], [4.642, 2.486, 6.272], [9.298, 1.867, 6.005], [9.106, 3.44, 5.568], [0.389, 0.456, 12.331], [2.879, 0.58, 6.179], [6.61, 10.423, 11.854], [1.537, 6.181, 11.517], [4.71, 0.629, 8.153], [7.489, 8.835, 5.584], [2.993, 1.464, 12.83], [4.408, 0.924, 6.564], [1.842, 7.717, 11.198], [1.994, 0.196, 12.392], [7.22, 0.104, 7.641], [4.317, 5.141, 12.274], [5.75, 8.758, 8.457], [9.016, 5.047, 7.679], [2.831, 7.26, 6.623], [1.688, 3.356, 11.718], [2.407, 10.25, 10.887], [1.318, 0.357, 6.56], [1.547, 7.996, 7.35], [1.527, 3.69, 10.161], [2.757, 5.64, 12.542], [1.423, 5.342, 10.142], [7.268, 7.373, 6.264], [4.265, 6.544, 6.946], [6.277, 8.886, 12.344], [5.257, 3.793, 6.958], [1.049, 0.831, 8.097], [6.486, 7.297, 11.992], [5.643, 7.14, 6.304], [7.098, 10.354, 6.029], [4.565, 2.288, 10.725], [4.147, 8.425, 10.431], [0.276, 7.023, 7.633], [9.62, 10.414, 11.438], [5.412, 6.265, 12.732], [0.268, 2.955, 9.446], [8.124, 0.929, 5.367], [9.395, 7.177, 11.41], [2.29, 1.9, 19.541], [0.41, 1.823, 23.202], [0.41, 7.078, 23.2], [5.663, 2.976, 23.624], [9.133, 7.17, 19.728], [5.676, 3.341, 18.427], [9.164, 8.228, 23.625], [9.161, 9.663, 22.097], [0.424, 0.797, 19.483], [9.201, 9.888, 19.957], [2.155, 8.226, 23.627], [7.41, 7.08, 23.205], [7.41, 0.574, 21.616], [3.91, 0.574, 21.614], [2.16, 4.412, 22.104], [5.661, 8.228, 23.633], [9.161, 5.786, 23.574], [5.67, 4.73, 20.004], [5.57, 1.979, 19.836], [0.441, 9.909, 18.013], [4.518, 9.61, 16.05], [2.013, 8.601, 18.193], [7.323, 0.71, 19.542], [2.217, 7.213, 19.675], [7.414, 3.3, 21.809], [3.91, 5.825, 21.619], [0.413, 5.817, 21.621], [5.541, 7.966, 16.621], [0.412, 3.291, 21.811], [3.91, 7.076, 23.205], [5.657, 0.536, 23.571], [2.159, 9.661, 22.095], [2.643, 2.95, 16.202], [0.41, 8.541, 21.802], [2.163, 5.784, 23.575], [5.662, 4.417, 22.099], [9.151, 4.649, 19.901], [3.979, 0.591, 19.478], [0.36, 4.621, 17.968], [5.66, 9.664, 22.101], [9.164, 4.414, 22.103], [7.481, 5.954, 19.473], [0.34, 7.411, 17.895], [9.096, 1.907, 19.624], [2.013, 3.384, 18.185], [5.65, 9.97, 20.014], [2.158, 2.973, 23.632], [6.048, 0.039, 15.353], [3.911, 3.299, 21.814], [7.212, 2.032, 17.865], [2.108, 4.671, 19.91], [3.829, 5.924, 19.454], [2.411, 9.558, 13.468], [9.159, 0.533, 23.569], [3.911, 8.548, 21.816], [0.41, 0.567, 21.617], [3.941, 4.407, 18.119], [7.568, 9.982, 18.015], [7.409, 5.826, 21.621], [0.397, 2.131, 17.924], [9.159, 8.659, 18.235], [9.161, 2.976, 23.629], [5.658, 5.786, 23.573], [9.71, 0.708, 15.03], [7.411, 1.83, 23.198], [0.37, 6.044, 19.454], [7.41, 8.548, 21.814], [2.159, 0.531, 23.567], [3.909, 1.826, 23.2], [9.142, 3.281, 18.133], [2.167, 9.881, 19.927], [7.529, 7.309, 17.83], [5.513, 6.995, 18.848], [3.452, 1.853, 16.421], [3.445, 0.818, 15.602], [3.018, 6.716, 17.354], [9.057, 9.274, 16.132], [2.756, 6.109, 16.253], [9.978, 9.869, 15.355], [9.91, 2.119, 15.231], [3.77, 9.722, 17.93], [2.063, 3.55, 13.948], [8.986, 2.63, 16.108], [7.751, 0.618, 16.238], [0.302, 2.792, 14.526], [4.234, 1.868, 17.618], [2.639, 8.704, 15.67], [7.367, 4.53, 18.034], [6.156, 7.495, 17.695], [0.503, 9.192, 14.801], [1.852, 9.17, 14.672], [2.48, 5.448, 15.231]]}, "structure_after_r2SCAN": {"cell_angstrom": [10.5, 10.5, 29.0], "elements": "O O O O O O Si O O O O Si O Si O O O O O O Si Si O O O Si O O Si Si O O Si O O O Si Si O O O Si O Si O Si O O O O O Si Si Si O O Si Si O Si O Si O Si O O O Si O O O Si O Hf Hf O O Hf O Hf Hf O O Hf O O Hf O O O O O Hf Hf Hf O O O O O O Hf O Hf O O O Hf O Hf O Hf Hf Hf O O Hf O O O O O O Hf O O O O O O O O Hf O O O Hf Hf O O Hf Hf O O O B O O O B B B O Lu O Lu O O O O B O B O", "tags": "01110010100100101010101110010100001011001011010001100111001001001101110112221122112222222111111122212222122211122111112121111222112112212122211111111111111111111111", "positions_angstrom": [[5.513, 0.102, 5.68], [9.655, 0.589, 9.942], [0.054, 6.308, 12.179], [6.316, 7.039, 10.392], [1.048, 9.253, 6.444], [4.401, 6.578, 8.568], [4.308, 3.54, 9.751], [0.268, 1.223, 5.639], [5.638, 1.012, 12.604], [9.171, 1.807, 7.625], [7.974, 6.078, 5.511], [4.417, 2.037, 12.289], [6.774, 4.021, 6.489], [9.333, 6.546, 8.253], [8.165, 0.258, 12.125], [2.059, 8.61, 8.757], [9.647, 8.773, 11.321], [5.366, 3.629, 8.571], [9.312, 6.634, 9.866], [2.837, 3.448, 9.131], [5.174, 7.655, 9.458], [8.251, 4.642, 6.29], [4.528, 4.835, 10.71], [8.027, 6.885, 12.26], [4.372, 3.582, 13.003], [6.03, 10.327, 8.694], [4.247, 4.987, 6.526], [6.376, 0.083, 10.24], [10.263, 1.562, 8.778], [2.591, 8.766, 10.249], [8.074, 7.434, 7.698], [4.642, 2.486, 6.272], [9.298, 1.867, 6.005], [9.106, 3.44, 5.568], [0.38, 0.441, 12.27], [2.879, 0.58, 6.179], [6.595, 10.411, 11.845], [1.532, 6.188, 11.496], [4.71, 0.629, 8.153], [7.489, 8.835, 5.584], [2.976, 1.404, 12.81], [4.408, 0.924, 6.564], [1.808, 7.725, 11.162], [1.974, 0.152, 12.334], [7.22, 0.104, 7.641], [4.304, 5.117, 12.269], [5.75, 8.758, 8.457], [9.016, 5.047, 7.679], [2.831, 7.26, 6.623], [1.667, 3.312, 11.665], [2.413, 10.263, 10.825], [1.318, 0.357, 6.56], [1.547, 7.996, 7.35], [1.516, 3.692, 10.123], [2.767, 5.663, 12.481], [1.41, 5.336, 10.128], [7.268, 7.373, 6.264], [4.265, 6.544, 6.946], [6.264, 8.87, 12.318], [5.257, 3.793, 6.958], [1.049, 0.831, 8.097], [6.481, 7.274, 11.989], [5.643, 7.14, 6.304], [7.098, 10.354, 6.029], [4.532, 2.257, 10.709], [4.146, 8.409, 10.438], [0.276, 7.023, 7.633], [9.598, 10.398, 11.41], [5.407, 6.242, 12.728], [0.252, 2.967, 9.414], [8.124, 0.929, 5.367], [9.385, 7.165, 11.404], [2.056, 1.551, 19.257], [0.166, 1.467, 22.931], [0.167, 6.722, 22.93], [5.419, 2.62, 23.353], [8.894, 6.825, 19.452], [5.437, 2.992, 18.17], [8.92, 7.872, 23.354], [8.917, 9.307, 21.826], [0.183, 0.458, 19.209], [8.96, 9.535, 19.679], [1.911, 7.87, 23.356], [7.166, 6.723, 22.934], [7.166, 0.218, 21.345], [3.666, 0.218, 21.343], [1.916, 4.056, 21.833], [5.417, 7.871, 23.362], [8.917, 5.429, 23.303], [5.43, 4.385, 19.734], [5.337, 1.633, 19.58], [0.209, 9.575, 17.742], [4.269, 9.231, 15.8], [1.777, 8.27, 17.99], [7.09, 0.356, 19.272], [1.973, 6.868, 19.455], [7.17, 2.944, 21.538], [3.666, 5.469, 21.348], [0.17, 5.461, 21.35], [5.302, 7.589, 16.342], [0.168, 2.935, 21.54], [3.666, 6.72, 22.934], [5.414, 0.18, 23.3], [1.915, 9.305, 21.824], [2.478, 2.633, 15.944], [0.166, 8.185, 21.531], [1.919, 5.428, 23.304], [5.418, 4.06, 21.828], [8.909, 4.303, 19.631], [3.756, 0.239, 19.217], [0.124, 4.288, 17.706], [5.416, 9.308, 21.83], [8.92, 4.058, 21.832], [7.238, 5.61, 19.204], [0.123, 7.071, 17.646], [8.861, 1.561, 19.355], [1.775, 3.052, 17.933], [5.415, 9.612, 19.734], [1.914, 2.617, 23.361], [5.776, -0.268, 15.139], [3.667, 2.943, 21.544], [6.977, 1.688, 17.61], [1.868, 4.322, 19.638], [3.595, 5.58, 19.204], [2.334, 9.429, 13.329], [8.915, 0.177, 23.298], [3.667, 8.191, 21.545], [0.166, 0.211, 21.346], [3.699, 4.066, 17.864], [7.339, 9.635, 17.734], [7.165, 5.47, 21.35], [0.16, 1.798, 17.65], [8.924, 8.311, 17.956], [8.917, 2.619, 23.358], [5.415, 5.429, 23.302], [9.534, 0.423, 14.836], [7.167, 1.474, 22.927], [0.129, 5.703, 19.196], [7.166, 8.192, 21.543], [1.915, 0.175, 23.296], [3.665, 1.47, 22.929], [8.902, 2.947, 17.88], [1.924, 9.544, 19.669], [7.294, 6.968, 17.556], [5.282, 6.646, 18.582], [3.219, 1.492, 16.198], [3.108, 0.407, 15.458], [2.815, 6.424, 17.162], [8.864, 8.943, 15.839], [2.468, 5.893, 16.053], [9.798, 9.569, 15.1], [9.699, 1.837, 15.012], [3.546, 9.348, 17.687], [1.865, 3.367, 13.854], [8.734, 2.338, 15.848], [7.52, 0.297, 15.976], [0.1, 2.533, 14.338], [4.023, 1.513, 17.369], [2.428, 8.279, 15.382], [7.124, 4.191, 17.77], [5.921, 7.139, 17.425], [0.334, 8.937, 14.508], [1.684, 8.892, 14.428], [2.121, 5.217, 15.064]]}, "run_times": ["melt and quench of 2 cells with the learned potential PET-MAD, 64 runs (164 atoms): 1,990 to 3,538 s each on 4 vCPUs (AMD EPYC, Intel Xeon).", "r²SCAN relaxation, 128 runs (164 atoms): 103 to 1,039 s each on 16 vCPUs (AMD EPYC, Intel Xeon).", "HSE06 single point, 4 runs (164 atoms): 439 to 869 s each on 16 vCPUs (AMD EPYC, Intel Xeon)."]}